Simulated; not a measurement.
{"formula": "Tl5V2Cl12", "space_group": "P-1", "property": "magnetic ground state among collinear orders", "method": {"name": "r²SCAN+U+rVV10 (U = 1 eV on V)", "program": "dft", "known_error": "On oxides and halides with a U in our tests, it told rightly whether a magnet has a net moment or is an antiferromagnet in 158 of 184, missed measured ordered moments by 0.3 μB on average, and gave an order to 10 of 11 that really have none. Its competing phases and elements may have used any of our builds. Put on one zero, their energies agreed within 0.13 meV per atom in nine of ten, but about one magnetic run in fifty ended in another state."}, "notes": ["The moments are spins alone, and a site's is that within a sphere whose radius is about 0.4 of its atom's shortest bond.", "A label such as Cl3 counts that element's sites, in the structure's order.", "The values with spin–orbit coupling rest on a further run, with no atom moved and the spins started along c. All the others leave it out.", "In our tests on five chlorides and bromides, the gap in r²SCAN with a U was up to 1.5 eV too narrow."], "caution": "Some of these results are doubtful; see the notes after them.", "structure": {"cell": {"a": 7.502, "b": 7.947, "c": 10.459, "alpha": 76.15, "beta": 78.94, "gamma": 70.4}, "sites": [["Tl", "1a", 0, 0, 0], ["Tl", "2i", 0.1128, 0.1952, 0.4853], ["Tl", "2i", 0.4964, 0.5195, 0.2779], ["V", "2i", 0.4239, 0.1238, 0.1382], ["Cl", "2i", 0.1768, 0.3783, 0.182], ["Cl", "2i", 0.2438, 0.4777, 0.5345], ["Cl", "2i", 0.2237, 0.9424, 0.2378], ["Cl", "2i", 0.3323, 0.1555, 0.9177], ["Cl", "2i", 0.372, 0.7113, 0.9659], ["Cl", "2i", 0.455, 0.919, 0.6646]], "relaxed_in": "r²SCAN+U+rVV10 (U = 1 eV on V)", "starting_structure": "a calculated one from the Alexandria database"}, "values": {"magnetic_order": "antiferromagnetic", "kind_of_order_is_decided_in_this_method": true, "net_moment_μB_per_formula_unit": 0.0, "site_moments_μB": {"V": [1.51, -1.51], "Cl3": [0.04, -0.04], "Cl5": [0.05, -0.05]}, "with_spin_orbit": {"sizes_of_spin_moments_μB": {"V": 1.51}}, "without_it_on_the_same_k_points": {"sizes_of_spin_moments_μB": {"V": 1.51}}, "list_of_orders": [{"order": "the ground state's order (spins opposed in none of the V–V pairs at 3.67 Å, none at 6.35 Å, all at 7.53 Å and none at 7.55 Å)", "energy_meV_per_magnetic_atom": -2.1}, {"order": "spins opposed in none of the V–V pairs at 3.67 Å, none at 6.35 Å, all at 7.53 Å and all at 7.55 Å", "energy_meV_per_magnetic_atom": -1.7}, {"order": "parallel spins", "energy_meV_per_magnetic_atom": 0}, {"order": "spins opposed in none of the V–V pairs at 3.67 Å, none at 6.35 Å, none at 7.53 Å and all at 7.55 Å", "energy_meV_per_magnetic_atom": 0.9}, {"order": "spins opposed in all of the V–V pairs at 3.67 Å, none at 6.35 Å, all at 7.53 Å and none at 7.55 Å", "energy_meV_per_magnetic_atom": 28}]}, "ground_state": {"method": "r²SCAN+U+rVV10", "program": "dft", "energy_above_hull_meV_per_atom": 82}, "notes_on_the_results": {"notes": ["By their coarse meshes of k-points, the list's energies can be several meV off.", "The crystal's relaxation moved far from the starting structure.", "Spins are parallel out to 6.36 Å, and opposed in all of the V–V pairs at 7.50 Å and in none at 7.56 Å. The spins form (102) layers 1.7 to 2.6 Å apart, two up and two down.", "This is the lowest state found from 23 collinear starts. The list's distances and energies, per V, are from rougher runs with fewer k-points, on the structure relaxed from parallel spins. With the two compared states relaxed and with the full k-points, this state lies 2.7 meV per V below parallel spins. The list leaves out further states, from +3.7 up.", "The electrons with a U may settle in several states, and this is the lowest that a search found in this cell.", "The ground state's band edges weren't searched for again with spin–orbit coupling, so its gap with that may be too wide."]}}